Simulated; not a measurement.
{"series": "F atoms in place of O in amorphous In–Ga–Zn oxides in which Zn is 1/2 of the cations", "what_changes": "how much of the rest is Ga, in place of In, and the rate of cooling where the members' names differ in it", "about": "These values are gathered from the members' own records, and the series may have further members that aren't given here. A pair of members is compared in the methods that have both. The methods disagree on it if two put it in opposite orders, each by more than any stated margin, and it's otherwise too close to tell if one is within that margin. Signs are counted likewise. A percentage is null where the mean size is within the margin. Agreement between methods doesn't show that they're right.", "quantities": [{"quantity": "the mean over sites of the barrier of the lowest hop found at charge +1 (F moves to another place), in eV", "methods_and_checks": ["Plane-wave PAW DFT in our DFT code, in periodic amorphous cells of about 72 metal atoms that a learned potential quenched and r²SCAN relaxed. r²SCAN found the structures, and the hybrids are single points there. DD-PBE0 has 1/ε∞ of exact exchange, and HISS is a double range-separated hybrid. Each site is an O that was chosen at random, apart from its cell's others. \"HSE06, relaxed\" is no single point, but has each structure converged again in HSE06. At each charge DFT relaxed starting structures about the site. Where a first round of those gave a form of the wanted sort, with an even number of electrons, a learned potential proposed more. The lowest form of that sort was taken, which needn't be the lowest in the cell. Where hops were searched, it then settled, step by step, into any lower minimum that it reaches with its charge kept, either over less than 0.2 eV or, if that minimum is no hop away, by a way no higher than its lowest hop. The film wasn't annealed about it. At +1 it's the ion F⁻ at the chosen O's site, or within 2.5 Å of it. At −1, r²SCAN searched for a form that traps two further electrons on metals, of which one lies within 4.2 Å of that site or of the ion. Where there is none, or the level (+1/−1) lies over the conduction edge, it's a shallow donor as far as this search shows, and any such trap is at most metastable. Its starts had the ion at or beside its site, so that form and level are for an ion that has had no time to diffuse away. Parting into a neutral vacancy and a distant ion is often lower, and is estimated apart, where both were calculated. That adds the vacancy's formation energy to that of the added ion that is its cell's lowest in r²SCAN, with no interaction or barrier. Charge 0 wasn't searched, since all three traps of one electron that we tested gave it to the band in a larger cell. A hop moves the defect by over 1.5 Å, or changes which anions are bonded to each other. It keeps its charge all the way, and in r²SCAN has a barrier back of at least 0.15 eV. Ways on which the charge leaves for a band weren't aimed at, and don't count. A move of under 2.5 Å counts only if the ion both loses a metal and gains one. Changing places with an O was hardly searched. A hop may only cross the void that it's in, and leaving that can take several times as much, so the lowest doesn't show how mobile it is. Its hops were aimed at places between the film's atoms. Most leave its own site vacant, though an O may move in. Those by way of a second vacancy, which may be far lower, weren't searched. A hop's barrier is r²SCAN's highest saddle over the start, with no zero-point energy or correction for images. Where it has several, those within 0.1 eV of that one were tested too, and some lower ones, as where its prefactor is large. Its rate adds the waiting time over any of them that lengthens the wait by a quarter or more in some method. An untested one may still be the slowest. A rate is along that one way, and counts no time in any minimum but the start. A hop's end may fall further. A single hop may be undone, so these aren't the activation energies of diffusion. A hop is a site's lowest of its sort in r²SCAN, even where the defect would sooner ionise. A site has no value where none of that sort was converged, and may have none where its search suggests a lower one, so those that have one needn't be typical. Nor has it one in a method in which the hop is shallow, with a filled level at its start or a counted saddle over the conduction edge or within 0.3 eV of it. Of a site's hops that end with the same sort of bonds among anions, only the lowest counts, and none does where a lower way was left unjoined. Two sites that lead to one form and hop count once. The methods share their sites, so they can agree on a difference that is only the sites' scatter. At 14 sites of seven such defects in two compositions, r²SCAN's search was repeated with about twice the starts and paths. Two, of F and Cl in an O's place, found lower starts and hadn't ended. Of the others' 14 lowest barriers, eight stayed within 0.05 eV, and six fell, by 3 to 23%, so a lower hop is often missed. Converged again in cells four times as large, in r²SCAN at the lower cutoff, 13 barriers moved by 0.06 eV (root mean square; 4% of their mean), and one of them by about 20%. Another, which moves 26 atoms, didn't converge there. At the same structures, 94 r²SCAN barriers, none of them O₂'s, differed in VASP by 0.05 eV (root mean square; 4% of their mean), and the oxide ion's by 9%. Against the RPA at the same structures, 131 barriers of F, Cl, N₂ and the oxide ion differed by 8% in r²SCAN, 4% in HSE06, 5% in DD-PBE0 and 14% in HISS (root mean squares, over their mean of 1.3 eV). These defects' prefactors weren't tested, and nor was the harmonic approximation. We know of no measured barrier or rate that is surely this defect's, so these values are unchecked."], "members": [{"member": "In:Ga:Zn = 1:0:1, cooled at 10 K/ps", "note": "Over 10 of 14 sites, with a standard error of about 0.12. Those that have it needn't be typical.", "r²SCAN": 1.5, "HSE06": 1.58, "DD-PBE0": 1.58, "HISS": 1.75, "HSE06, relaxed": 1.58}, {"member": "In:Ga:Zn = 5:1:6, cooled at 10 K/ps", "note": "Over 13 of 14 sites, with a standard error of about 0.16.", "r²SCAN": 1.68, "HSE06": 1.73, "DD-PBE0": 1.74, "HISS": 1.78, "HSE06, relaxed": 1.73}, {"member": "In:Ga:Zn = 2:1:3, cooled at 10 K/ps", "note": "Over 12 of 14 sites, with a standard error of about 0.23.", "r²SCAN": 1.72, "HSE06": 1.76, "DD-PBE0": 1.76, "HISS": 1.84, "HSE06, relaxed": 1.75}, {"member": "In:Ga:Zn = 1:1:2, cooled at 30 K/ps", "note": "Over 11 of 16 sites, with a standard error of about 0.14. Those that have it needn't be typical.", "r²SCAN": 1.56, "HSE06": 1.62, "DD-PBE0": 1.63, "HISS": 1.69, "HSE06, relaxed": 1.62}, {"member": "In:Ga:Zn = 0:1:1, cooled at 10 K/ps", "note": "Over 16 of 16 sites, with a standard error of about 0.11.", "r²SCAN": 1.53, "HSE06": 1.59, "DD-PBE0": 1.63, "HISS": 1.72, "HSE06, relaxed": 1.59}], "agreement": {"margin": 0.32, "all methods": {"on_each_member's_sign": {"agree": 5, "disagree": 0}, "on_each_pair's_order": {"agree": 0, "disagree": 0, "too_close_to_tell": 10}}, "HSE06 against r²SCAN": {"on_each_member's_sign": {"agree": 5, "disagree": 0}, "on_each_pair's_order": {"agree": 0, "disagree": 0, "too_close_to_tell": 10}, "mean_difference": 0.058, "mean_absolute_difference_as_percent_of_the_mean_size": 3.6, "mean_absolute_difference_in_changes_between_members_as_percent_of_their_mean_size": null}, "DD-PBE0 against r²SCAN": {"on_each_member's_sign": {"agree": 5, "disagree": 0}, "on_each_pair's_order": {"agree": 0, "disagree": 0, "too_close_to_tell": 10}, "mean_difference": 0.07, "mean_absolute_difference_as_percent_of_the_mean_size": 4.4, "mean_absolute_difference_in_changes_between_members_as_percent_of_their_mean_size": null}, "HISS against r²SCAN": {"on_each_member's_sign": {"agree": 5, "disagree": 0}, "on_each_pair's_order": {"agree": 0, "disagree": 0, "too_close_to_tell": 10}, "mean_difference": 0.158, "mean_absolute_difference_as_percent_of_the_mean_size": 9.9, "mean_absolute_difference_in_changes_between_members_as_percent_of_their_mean_size": null}, "HSE06, relaxed against r²SCAN": {"on_each_member's_sign": {"agree": 5, "disagree": 0}, "on_each_pair's_order": {"agree": 0, "disagree": 0, "too_close_to_tell": 10}, "mean_difference": 0.056, "mean_absolute_difference_as_percent_of_the_mean_size": 3.5, "mean_absolute_difference_in_changes_between_members_as_percent_of_their_mean_size": null}}}, {"quantity": "the mean over sites of log10 of the rate per second of the lowest hop found at charge +1 (F moves to another place), at 400 °C", "methods_and_checks": ["Plane-wave PAW DFT in our DFT code, in periodic amorphous cells of about 72 metal atoms that a learned potential quenched and r²SCAN relaxed. r²SCAN found the structures, and the hybrids are single points there. DD-PBE0 has 1/ε∞ of exact exchange, and HISS is a double range-separated hybrid. Each site is an O that was chosen at random, apart from its cell's others. \"HSE06, relaxed\" is no single point, but has each structure converged again in HSE06. At each charge DFT relaxed starting structures about the site. Where a first round of those gave a form of the wanted sort, with an even number of electrons, a learned potential proposed more. The lowest form of that sort was taken, which needn't be the lowest in the cell. Where hops were searched, it then settled, step by step, into any lower minimum that it reaches with its charge kept, either over less than 0.2 eV or, if that minimum is no hop away, by a way no higher than its lowest hop. The film wasn't annealed about it. At +1 it's the ion F⁻ at the chosen O's site, or within 2.5 Å of it. At −1, r²SCAN searched for a form that traps two further electrons on metals, of which one lies within 4.2 Å of that site or of the ion. Where there is none, or the level (+1/−1) lies over the conduction edge, it's a shallow donor as far as this search shows, and any such trap is at most metastable. Its starts had the ion at or beside its site, so that form and level are for an ion that has had no time to diffuse away. Parting into a neutral vacancy and a distant ion is often lower, and is estimated apart, where both were calculated. That adds the vacancy's formation energy to that of the added ion that is its cell's lowest in r²SCAN, with no interaction or barrier. Charge 0 wasn't searched, since all three traps of one electron that we tested gave it to the band in a larger cell. A hop moves the defect by over 1.5 Å, or changes which anions are bonded to each other. It keeps its charge all the way, and in r²SCAN has a barrier back of at least 0.15 eV. Ways on which the charge leaves for a band weren't aimed at, and don't count. A move of under 2.5 Å counts only if the ion both loses a metal and gains one. Changing places with an O was hardly searched. A hop may only cross the void that it's in, and leaving that can take several times as much, so the lowest doesn't show how mobile it is. Its hops were aimed at places between the film's atoms. Most leave its own site vacant, though an O may move in. Those by way of a second vacancy, which may be far lower, weren't searched. A hop's barrier is r²SCAN's highest saddle over the start, with no zero-point energy or correction for images. Where it has several, those within 0.1 eV of that one were tested too, and some lower ones, as where its prefactor is large. Its rate adds the waiting time over any of them that lengthens the wait by a quarter or more in some method. An untested one may still be the slowest. A rate is along that one way, and counts no time in any minimum but the start. A hop's end may fall further. A single hop may be undone, so these aren't the activation energies of diffusion. A hop is a site's lowest of its sort in r²SCAN, even where the defect would sooner ionise. A site has no value where none of that sort was converged, and may have none where its search suggests a lower one, so those that have one needn't be typical. Nor has it one in a method in which the hop is shallow, with a filled level at its start or a counted saddle over the conduction edge or within 0.3 eV of it. Of a site's hops that end with the same sort of bonds among anions, only the lowest counts, and none does where a lower way was left unjoined. Rates are from harmonic transition-state theory with quantum modes and no thermal expansion, times Skodje and Truhlar's tunnelling factor for a parabolic barrier. A prefactor is one saddle's rate divided by exp(−barrier/kT), so it includes the zero-point energy, which the barrier leaves out. Every method's rate has r²SCAN's prefactor, in which any other mode within 15 cm⁻¹ of zero counts as 15. Two sites that lead to one form and hop count once. The methods share their sites, so they can agree on a difference that is only the sites' scatter. At 14 sites of seven such defects in two compositions, r²SCAN's search was repeated with about twice the starts and paths. Two, of F and Cl in an O's place, found lower starts and hadn't ended. Of the others' 14 lowest barriers, eight stayed within 0.05 eV, and six fell, by 3 to 23%, so a lower hop is often missed. Converged again in cells four times as large, in r²SCAN at the lower cutoff, 13 barriers moved by 0.06 eV (root mean square; 4% of their mean), and one of them by about 20%. Another, which moves 26 atoms, didn't converge there. At the same structures, 94 r²SCAN barriers, none of them O₂'s, differed in VASP by 0.05 eV (root mean square; 4% of their mean), and the oxide ion's by 9%. Against the RPA at the same structures, 131 barriers of F, Cl, N₂ and the oxide ion differed by 8% in r²SCAN, 4% in HSE06, 5% in DD-PBE0 and 14% in HISS (root mean squares, over their mean of 1.3 eV). These defects' prefactors weren't tested, and nor was the harmonic approximation. We know of no measured barrier or rate that is surely this defect's, so these values are unchecked."], "members": [{"member": "In:Ga:Zn = 1:0:1, cooled at 10 K/ps", "note": "Over 8 of 14 sites, with a standard error of about 0.93. Those that have it needn't be typical.", "r²SCAN": 1.9, "HSE06": 1.5, "DD-PBE0": 1.5, "HISS": 0.6, "HSE06, relaxed": 1.5}, {"member": "In:Ga:Zn = 5:1:6, cooled at 10 K/ps", "note": "Over 13 of 14 sites, with a standard error of about 1.22.", "r²SCAN": 0.0, "HSE06": -0.4, "DD-PBE0": -0.4, "HISS": -0.8, "HSE06, relaxed": -0.4}, {"member": "In:Ga:Zn = 2:1:3, cooled at 10 K/ps", "note": "Over 11 of 14 sites, with a standard error of about 1.66. Those that have it needn't be typical.", "r²SCAN": -1.3, "HSE06": -1.6, "DD-PBE0": -1.6, "HISS": -2.1, "HSE06, relaxed": -1.6}, {"member": "In:Ga:Zn = 1:1:2, cooled at 30 K/ps", "note": "Over 10 of 16 sites, with a standard error of about 1.20. Those that have it needn't be typical.", "r²SCAN": 1.3, "HSE06": 0.9, "DD-PBE0": 0.8, "HISS": 0.4, "HSE06, relaxed": 0.9}, {"member": "In:Ga:Zn = 0:1:1, cooled at 10 K/ps", "note": "Over 16 of 16 sites, with a standard error of about 0.84.", "r²SCAN": 1.9, "HSE06": 1.4, "DD-PBE0": 1.1, "HISS": 0.4, "HSE06, relaxed": 1.4}], "agreement": {"margin": 2.35, "all methods": {"on_each_member's_sign": {"agree": 0, "disagree": 0, "too_close_to_tell": 5}, "on_each_pair's_order": {"agree": 3, "disagree": 0, "too_close_to_tell": 7}}, "HSE06 against r²SCAN": {"on_each_member's_sign": {"agree": 0, "disagree": 0, "too_close_to_tell": 5}, "on_each_pair's_order": {"agree": 3, "disagree": 0, "too_close_to_tell": 7}, "mean_difference": -0.4, "mean_absolute_difference_as_percent_of_the_mean_size": null, "mean_absolute_difference_in_changes_between_members_as_percent_of_their_mean_size": null}, "DD-PBE0 against r²SCAN": {"on_each_member's_sign": {"agree": 0, "disagree": 0, "too_close_to_tell": 5}, "on_each_pair's_order": {"agree": 3, "disagree": 0, "too_close_to_tell": 7}, "mean_difference": -0.48, "mean_absolute_difference_as_percent_of_the_mean_size": null, "mean_absolute_difference_in_changes_between_members_as_percent_of_their_mean_size": null}, "HISS against r²SCAN": {"on_each_member's_sign": {"agree": 0, "disagree": 0, "too_close_to_tell": 5}, "on_each_pair's_order": {"agree": 3, "disagree": 0, "too_close_to_tell": 7}, "mean_difference": -1.06, "mean_absolute_difference_as_percent_of_the_mean_size": null, "mean_absolute_difference_in_changes_between_members_as_percent_of_their_mean_size": null}, "HSE06, relaxed against r²SCAN": {"on_each_member's_sign": {"agree": 0, "disagree": 0, "too_close_to_tell": 5}, "on_each_pair's_order": {"agree": 3, "disagree": 0, "too_close_to_tell": 7}, "mean_difference": -0.4, "mean_absolute_difference_as_percent_of_the_mean_size": null, "mean_absolute_difference_in_changes_between_members_as_percent_of_their_mean_size": null}}}, {"quantity": "the mean over sites of the level (+1/−1) from the conduction edge, in eV", "methods_and_checks": ["Plane-wave PAW DFT in our DFT code, in periodic amorphous cells of about 72 metal atoms that a learned potential quenched and r²SCAN relaxed. r²SCAN found the structures, and the hybrids are single points there. DD-PBE0 has 1/ε∞ of exact exchange, and HISS is a double range-separated hybrid. Each site is an O that was chosen at random, apart from its cell's others. \"HSE06, relaxed\" is no single point, but has each structure converged again in HSE06. At each charge DFT relaxed starting structures about the site. Where a first round of those gave a form of the wanted sort, with an even number of electrons, a learned potential proposed more. The lowest form of that sort was taken, which needn't be the lowest in the cell. Where hops were searched, it then settled, step by step, into any lower minimum that it reaches with its charge kept, either over less than 0.2 eV or, if that minimum is no hop away, by a way no higher than its lowest hop. The film wasn't annealed about it. At +1 it's the ion F⁻ at the chosen O's site, or within 2.5 Å of it. At −1, r²SCAN searched for a form that traps two further electrons on metals, of which one lies within 4.2 Å of that site or of the ion. Where there is none, or the level (+1/−1) lies over the conduction edge, it's a shallow donor as far as this search shows, and any such trap is at most metastable. Its starts had the ion at or beside its site, so that form and level are for an ion that has had no time to diffuse away. Parting into a neutral vacancy and a distant ion is often lower, and is estimated apart, where both were calculated. That adds the vacancy's formation energy to that of the added ion that is its cell's lowest in r²SCAN, with no interaction or barrier. Charge 0 wasn't searched, since all three traps of one electron that we tested gave it to the band in a larger cell. A formation energy has the Fermi level at the same method's conduction edge, counts F from ½F₂ and O from ½O₂ at rest, and has Kumagai and Oba's correction for a charge's images. A level (q/q′) is the Fermi level at which those charges' lowest forms tie. Unless they say otherwise, levels are counted from the same method's conduction edge in the perfect cell, with its atoms at rest, so a positive one is in the band. The valence edge is that cell's highest filled level, and a level under it means that the holes would rather be in the band. Two charges' forms may lie at different places, and what is calculated from both then includes the energy of that move. A site that has no such form, as one that traps nothing, has no value. Two sites that lead to one form count once. The methods share their sites, so they can agree on a difference that is only the sites' scatter. At 30 sites of ten such defects in three compositions, r²SCAN's search was repeated with up to twice the starts and other random shakes. Of their 55 forms, 51 kept their energy within 0.05 eV. The other four differed by 0.3 to 0.5 eV (20 to 35% of r²SCAN's mean gap), two each way, so a search can miss a lower form. The two that fell were among the five traps beside F or Cl, so the level (+1/−1) may well be too high, there by 0.15 eV. In cells four times as large, relaxed again in r²SCAN at the lower cutoff and with no new search, 55 formation energies moved by 0.13 eV, and 39 levels by 0.12 (root mean squares; both about 9% of that gap). Those of charged added O, of two holes and of two trapped electrons moved by up to 0.5. At the same structures, 16 r²SCAN levels differed in VASP by 0.04 eV, and 47 formation energies by 0.08 (root mean squares; 3 and 6% of that gap). From each method's conduction edge, 27 two-electron levels of added O, and of N, F or Cl in an O's place, lay on average 0.60 eV higher in r²SCAN than in the RPA with G₀W₀'s edge, and 0.42 higher in HSE06 (20 and 14% of G₀W₀'s gap). DD-PBE0's and HISS's differed from the RPA's by 2 and 4% of it (root mean squares). No energy or level of this defect in an amorphous film was compared with a measurement, so those and their trends with composition are unchecked. In crystals, the enthalpies of making ZnF₂ and GaF₃ from their metals' oxides and F₂, with O₂ given off, were compared with measured ones, at 298 K and with r²SCAN's harmonic modes. HSE06's were 2.5% off (0.05 eV for each F; a root mean square), within our bar of 0.2 eV, r²SCAN's and DD-PBE0's 3%, and HISS's 6%. In crystalline In₂O₃ and ZnO, r²SCAN's search found no form that traps further electrons. That agrees with measured films of In₂O₃ and (Mg,Zn)O, in which F is a shallow donor, though most of their F gives no carrier. HSE06's gap of amorphous InGaZnO₄ is 21% under measured ones, and DD-PBE0's and HISS's are 8 to 9% over."], "members": [{"member": "In:Ga:Zn = 1:0:1, cooled at 10 K/ps", "note": "Over 10 of 14 sites, with a standard error of about 0.18. It leaves out the 4 at which r²SCAN found no trap. At 10 of the 10 the trap is shallow in r²SCAN, and a larger cell may not hold it. Hops were searched at 13 sites, which lets a form settle lower.", "r²SCAN": 1.29, "HSE06": 1.13, "DD-PBE0": 0.84, "HISS": 0.88, "HSE06, relaxed": 1.09}, {"member": "In:Ga:Zn = 5:1:6, cooled at 10 K/ps", "note": "Over 13 of 14 sites, with a standard error of about 0.08. It leaves out the 1 at which r²SCAN found no trap. At 13 of the 13 the trap is shallow in r²SCAN, and a larger cell may not hold it. Hops were searched at 14 sites, which lets a form settle lower.", "r²SCAN": 1.1, "HSE06": 0.95, "DD-PBE0": 0.63, "HISS": 0.69, "HSE06, relaxed": 0.9}, {"member": "In:Ga:Zn = 2:1:3, cooled at 10 K/ps", "note": "Over 12 of 14 sites, with a standard error of about 0.10. At 11 of the 12 the trap is shallow in r²SCAN, and a larger cell may not hold it. Hops were searched at 14 sites, which lets a form settle lower.", "r²SCAN": 1.14, "HSE06": 0.98, "DD-PBE0": 0.65, "HISS": 0.74, "HSE06, relaxed": 0.94}, {"member": "In:Ga:Zn = 1:1:2, cooled at 30 K/ps", "note": "Over 13 of 16 sites, with a standard error of about 0.08. At 10 of the 13 the trap is shallow in r²SCAN, and a larger cell may not hold it. Hops were searched at 16 sites, which lets a form settle lower.", "r²SCAN": 0.74, "HSE06": 0.56, "DD-PBE0": 0.17, "HISS": 0.34, "HSE06, relaxed": 0.53}, {"member": "In:Ga:Zn = 0:1:1, cooled at 10 K/ps", "note": "Over 15 of 16 sites, with a standard error of about 0.06. At 3 of the 15 the trap is shallow in r²SCAN, and a larger cell may not hold it. Hops were searched at 16 sites, which lets a form settle lower.", "r²SCAN": 0.45, "HSE06": 0.21, "DD-PBE0": -0.29, "HISS": -0.08, "HSE06, relaxed": 0.19}], "agreement": {"margin": 0.25, "all methods": {"on_each_member's_sign": {"agree": 3, "disagree": 1, "too_close_to_tell": 1}, "on_each_pair's_order": {"agree": 7, "disagree": 0, "too_close_to_tell": 3}}, "HSE06 against r²SCAN": {"on_each_member's_sign": {"agree": 4, "disagree": 0, "too_close_to_tell": 1}, "on_each_pair's_order": {"agree": 7, "disagree": 0, "too_close_to_tell": 3}, "mean_difference": -0.178, "mean_absolute_difference_as_percent_of_the_mean_size": 18.9, "mean_absolute_difference_in_changes_between_members_as_percent_of_their_mean_size": 9.6}, "DD-PBE0 against r²SCAN": {"on_each_member's_sign": {"agree": 3, "disagree": 1, "too_close_to_tell": 1}, "on_each_pair's_order": {"agree": 7, "disagree": 0, "too_close_to_tell": 3}, "mean_difference": -0.544, "mean_absolute_difference_as_percent_of_the_mean_size": 57.6, "mean_absolute_difference_in_changes_between_members_as_percent_of_their_mean_size": 32.7}, "HISS against r²SCAN": {"on_each_member's_sign": {"agree": 4, "disagree": 0, "too_close_to_tell": 1}, "on_each_pair's_order": {"agree": 7, "disagree": 0, "too_close_to_tell": 3}, "mean_difference": -0.43, "mean_absolute_difference_as_percent_of_the_mean_size": 45.6, "mean_absolute_difference_in_changes_between_members_as_percent_of_their_mean_size": 13.0}, "HSE06, relaxed against r²SCAN": {"on_each_member's_sign": {"agree": 4, "disagree": 0, "too_close_to_tell": 1}, "on_each_pair's_order": {"agree": 7, "disagree": 0, "too_close_to_tell": 3}, "mean_difference": -0.214, "mean_absolute_difference_as_percent_of_the_mean_size": 22.7, "mean_absolute_difference_in_changes_between_members_as_percent_of_their_mean_size": 6.3}}}, {"quantity": "the mean over sites of the formation energy at charge +1, in eV", "methods_and_checks": ["Plane-wave PAW DFT in our DFT code, in periodic amorphous cells of about 72 metal atoms that a learned potential quenched and r²SCAN relaxed. r²SCAN found the structures, and the hybrids are single points there. DD-PBE0 has 1/ε∞ of exact exchange, and HISS is a double range-separated hybrid. Each site is an O that was chosen at random, apart from its cell's others. \"HSE06, relaxed\" is no single point, but has each structure converged again in HSE06. At each charge DFT relaxed starting structures about the site. Where a first round of those gave a form of the wanted sort, with an even number of electrons, a learned potential proposed more. The lowest form of that sort was taken, which needn't be the lowest in the cell. Where hops were searched, it then settled, step by step, into any lower minimum that it reaches with its charge kept, either over less than 0.2 eV or, if that minimum is no hop away, by a way no higher than its lowest hop. The film wasn't annealed about it. At +1 it's the ion F⁻ at the chosen O's site, or within 2.5 Å of it. At −1, r²SCAN searched for a form that traps two further electrons on metals, of which one lies within 4.2 Å of that site or of the ion. Where there is none, or the level (+1/−1) lies over the conduction edge, it's a shallow donor as far as this search shows, and any such trap is at most metastable. Its starts had the ion at or beside its site, so that form and level are for an ion that has had no time to diffuse away. Parting into a neutral vacancy and a distant ion is often lower, and is estimated apart, where both were calculated. That adds the vacancy's formation energy to that of the added ion that is its cell's lowest in r²SCAN, with no interaction or barrier. Charge 0 wasn't searched, since all three traps of one electron that we tested gave it to the band in a larger cell. A formation energy has the Fermi level at the same method's conduction edge, counts F from ½F₂ and O from ½O₂ at rest, and has Kumagai and Oba's correction for a charge's images. A level (q/q′) is the Fermi level at which those charges' lowest forms tie. Unless they say otherwise, levels are counted from the same method's conduction edge in the perfect cell, with its atoms at rest, so a positive one is in the band. The valence edge is that cell's highest filled level, and a level under it means that the holes would rather be in the band. Two charges' forms may lie at different places, and what is calculated from both then includes the energy of that move. A site that has no such form, as one that traps nothing, has no value. Two sites that lead to one form count once. The methods share their sites, so they can agree on a difference that is only the sites' scatter. At 30 sites of ten such defects in three compositions, r²SCAN's search was repeated with up to twice the starts and other random shakes. Of their 55 forms, 51 kept their energy within 0.05 eV. The other four differed by 0.3 to 0.5 eV (20 to 35% of r²SCAN's mean gap), two each way, so a search can miss a lower form. The two that fell were among the five traps beside F or Cl, so the level (+1/−1) may well be too high, there by 0.15 eV. In cells four times as large, relaxed again in r²SCAN at the lower cutoff and with no new search, 55 formation energies moved by 0.13 eV, and 39 levels by 0.12 (root mean squares; both about 9% of that gap). Those of charged added O, of two holes and of two trapped electrons moved by up to 0.5. At the same structures, 16 r²SCAN levels differed in VASP by 0.04 eV, and 47 formation energies by 0.08 (root mean squares; 3 and 6% of that gap). From each method's conduction edge, 27 two-electron levels of added O, and of N, F or Cl in an O's place, lay on average 0.60 eV higher in r²SCAN than in the RPA with G₀W₀'s edge, and 0.42 higher in HSE06 (20 and 14% of G₀W₀'s gap). DD-PBE0's and HISS's differed from the RPA's by 2 and 4% of it (root mean squares). No energy or level of this defect in an amorphous film was compared with a measurement, so those and their trends with composition are unchecked. In crystals, the enthalpies of making ZnF₂ and GaF₃ from their metals' oxides and F₂, with O₂ given off, were compared with measured ones, at 298 K and with r²SCAN's harmonic modes. HSE06's were 2.5% off (0.05 eV for each F; a root mean square), within our bar of 0.2 eV, r²SCAN's and DD-PBE0's 3%, and HISS's 6%. In crystalline In₂O₃ and ZnO, r²SCAN's search found no form that traps further electrons. That agrees with measured films of In₂O₃ and (Mg,Zn)O, in which F is a shallow donor, though most of their F gives no carrier. HSE06's gap of amorphous InGaZnO₄ is 21% under measured ones, and DD-PBE0's and HISS's are 8 to 9% over."], "members": [{"member": "In:Ga:Zn = 1:0:1, cooled at 10 K/ps", "note": "Over 14 of 14 sites, with a standard error of about 0.08. At 4 of the 14 sites r²SCAN found no trap for further electrons at the defect. Hops were searched at 13 sites, which lets a form settle lower.", "r²SCAN": -1.55, "HSE06": -1.4, "DD-PBE0": -1.11, "HISS": -1.11, "HSE06, relaxed": -1.37}, {"member": "In:Ga:Zn = 5:1:6, cooled at 10 K/ps", "note": "Over 14 of 14 sites, with a standard error of about 0.08. At 1 of the 14 sites r²SCAN found no trap for further electrons at the defect. Hops were searched at 14 sites, which lets a form settle lower.", "r²SCAN": -1.55, "HSE06": -1.34, "DD-PBE0": -1.02, "HISS": -0.97, "HSE06, relaxed": -1.3}, {"member": "In:Ga:Zn = 2:1:3, cooled at 10 K/ps", "note": "Over 14 of 14 sites, with a standard error of about 0.13. Hops were searched at 14 sites, which lets a form settle lower.", "r²SCAN": -1.38, "HSE06": -1.21, "DD-PBE0": -0.87, "HISS": -0.89, "HSE06, relaxed": -1.17}, {"member": "In:Ga:Zn = 1:1:2, cooled at 30 K/ps", "note": "Over 16 of 16 sites, with a standard error of about 0.07. Hops were searched at 16 sites, which lets a form settle lower.", "r²SCAN": -0.93, "HSE06": -0.69, "DD-PBE0": -0.28, "HISS": -0.33, "HSE06, relaxed": -0.66}, {"member": "In:Ga:Zn = 0:1:1, cooled at 10 K/ps", "note": "Over 16 of 16 sites, with a standard error of about 0.08. Hops were searched at 16 sites, which lets a form settle lower.", "r²SCAN": -0.35, "HSE06": -0.05, "DD-PBE0": 0.44, "HISS": 0.31, "HSE06, relaxed": -0.04}], "agreement": {"margin": 0.18, "all methods": {"on_each_member's_sign": {"agree": 4, "disagree": 1}, "on_each_pair's_order": {"agree": 7, "disagree": 0, "too_close_to_tell": 3}}, "HSE06 against r²SCAN": {"on_each_member's_sign": {"agree": 4, "disagree": 0, "too_close_to_tell": 1}, "on_each_pair's_order": {"agree": 7, "disagree": 0, "too_close_to_tell": 3}, "mean_difference": 0.214, "mean_absolute_difference_as_percent_of_the_mean_size": 18.6, "mean_absolute_difference_in_changes_between_members_as_percent_of_their_mean_size": 12.3}, "DD-PBE0 against r²SCAN": {"on_each_member's_sign": {"agree": 4, "disagree": 1}, "on_each_pair's_order": {"agree": 7, "disagree": 0, "too_close_to_tell": 3}, "mean_difference": 0.584, "mean_absolute_difference_as_percent_of_the_mean_size": 50.7, "mean_absolute_difference_in_changes_between_members_as_percent_of_their_mean_size": 27.8}, "HISS against r²SCAN": {"on_each_member's_sign": {"agree": 4, "disagree": 1}, "on_each_pair's_order": {"agree": 7, "disagree": 0, "too_close_to_tell": 3}, "mean_difference": 0.554, "mean_absolute_difference_as_percent_of_the_mean_size": 48.1, "mean_absolute_difference_in_changes_between_members_as_percent_of_their_mean_size": 18.2}, "HSE06, relaxed against r²SCAN": {"on_each_member's_sign": {"agree": 4, "disagree": 0, "too_close_to_tell": 1}, "on_each_pair's_order": {"agree": 7, "disagree": 0, "too_close_to_tell": 3}, "mean_difference": 0.244, "mean_absolute_difference_as_percent_of_the_mean_size": 21.2, "mean_absolute_difference_in_changes_between_members_as_percent_of_their_mean_size": 10.6}}}, {"quantity": "the mean over sites of the formation energy at charge −1, in eV", "methods_and_checks": ["Plane-wave PAW DFT in our DFT code, in periodic amorphous cells of about 72 metal atoms that a learned potential quenched and r²SCAN relaxed. r²SCAN found the structures, and the hybrids are single points there. DD-PBE0 has 1/ε∞ of exact exchange, and HISS is a double range-separated hybrid. Each site is an O that was chosen at random, apart from its cell's others. \"HSE06, relaxed\" is no single point, but has each structure converged again in HSE06. At each charge DFT relaxed starting structures about the site. Where a first round of those gave a form of the wanted sort, with an even number of electrons, a learned potential proposed more. The lowest form of that sort was taken, which needn't be the lowest in the cell. Where hops were searched, it then settled, step by step, into any lower minimum that it reaches with its charge kept, either over less than 0.2 eV or, if that minimum is no hop away, by a way no higher than its lowest hop. The film wasn't annealed about it. At +1 it's the ion F⁻ at the chosen O's site, or within 2.5 Å of it. At −1, r²SCAN searched for a form that traps two further electrons on metals, of which one lies within 4.2 Å of that site or of the ion. Where there is none, or the level (+1/−1) lies over the conduction edge, it's a shallow donor as far as this search shows, and any such trap is at most metastable. Its starts had the ion at or beside its site, so that form and level are for an ion that has had no time to diffuse away. Parting into a neutral vacancy and a distant ion is often lower, and is estimated apart, where both were calculated. That adds the vacancy's formation energy to that of the added ion that is its cell's lowest in r²SCAN, with no interaction or barrier. Charge 0 wasn't searched, since all three traps of one electron that we tested gave it to the band in a larger cell. A formation energy has the Fermi level at the same method's conduction edge, counts F from ½F₂ and O from ½O₂ at rest, and has Kumagai and Oba's correction for a charge's images. A level (q/q′) is the Fermi level at which those charges' lowest forms tie. Unless they say otherwise, levels are counted from the same method's conduction edge in the perfect cell, with its atoms at rest, so a positive one is in the band. The valence edge is that cell's highest filled level, and a level under it means that the holes would rather be in the band. Two charges' forms may lie at different places, and what is calculated from both then includes the energy of that move. A site that has no such form, as one that traps nothing, has no value. Two sites that lead to one form count once. The methods share their sites, so they can agree on a difference that is only the sites' scatter. At 30 sites of ten such defects in three compositions, r²SCAN's search was repeated with up to twice the starts and other random shakes. Of their 55 forms, 51 kept their energy within 0.05 eV. The other four differed by 0.3 to 0.5 eV (20 to 35% of r²SCAN's mean gap), two each way, so a search can miss a lower form. The two that fell were among the five traps beside F or Cl, so the level (+1/−1) may well be too high, there by 0.15 eV. In cells four times as large, relaxed again in r²SCAN at the lower cutoff and with no new search, 55 formation energies moved by 0.13 eV, and 39 levels by 0.12 (root mean squares; both about 9% of that gap). Those of charged added O, of two holes and of two trapped electrons moved by up to 0.5. At the same structures, 16 r²SCAN levels differed in VASP by 0.04 eV, and 47 formation energies by 0.08 (root mean squares; 3 and 6% of that gap). From each method's conduction edge, 27 two-electron levels of added O, and of N, F or Cl in an O's place, lay on average 0.60 eV higher in r²SCAN than in the RPA with G₀W₀'s edge, and 0.42 higher in HSE06 (20 and 14% of G₀W₀'s gap). DD-PBE0's and HISS's differed from the RPA's by 2 and 4% of it (root mean squares). No energy or level of this defect in an amorphous film was compared with a measurement, so those and their trends with composition are unchecked. In crystals, the enthalpies of making ZnF₂ and GaF₃ from their metals' oxides and F₂, with O₂ given off, were compared with measured ones, at 298 K and with r²SCAN's harmonic modes. HSE06's were 2.5% off (0.05 eV for each F; a root mean square), within our bar of 0.2 eV, r²SCAN's and DD-PBE0's 3%, and HISS's 6%. In crystalline In₂O₃ and ZnO, r²SCAN's search found no form that traps further electrons. That agrees with measured films of In₂O₃ and (Mg,Zn)O, in which F is a shallow donor, though most of their F gives no carrier. HSE06's gap of amorphous InGaZnO₄ is 21% under measured ones, and DD-PBE0's and HISS's are 8 to 9% over."], "members": [{"member": "In:Ga:Zn = 1:0:1, cooled at 10 K/ps", "note": "Over 10 of 14 sites, with a standard error of about 0.37. Those that have it needn't be typical. At 4 of the 14 sites r²SCAN found no trap for further electrons at the defect. At 10 of the 10 the trap is shallow in r²SCAN, and a larger cell may not hold it. Hops were searched at 13 sites, which lets a form settle lower.", "r²SCAN": 1.13, "HSE06": 1.0, "DD-PBE0": 0.71, "HISS": 0.82, "HSE06, relaxed": 0.95}, {"member": "In:Ga:Zn = 5:1:6, cooled at 10 K/ps", "note": "Over 13 of 14 sites, with a standard error of about 0.17. At 1 of the 14 sites r²SCAN found no trap for further electrons at the defect. At 13 of the 13 the trap is shallow in r²SCAN, and a larger cell may not hold it. Hops were searched at 14 sites, which lets a form settle lower.", "r²SCAN": 0.67, "HSE06": 0.57, "DD-PBE0": 0.26, "HISS": 0.43, "HSE06, relaxed": 0.52}, {"member": "In:Ga:Zn = 2:1:3, cooled at 10 K/ps", "note": "Over 12 of 14 sites, with a standard error of about 0.12. At 11 of the 12 the trap is shallow in r²SCAN, and a larger cell may not hold it. Hops were searched at 14 sites, which lets a form settle lower.", "r²SCAN": 0.87, "HSE06": 0.72, "DD-PBE0": 0.4, "HISS": 0.56, "HSE06, relaxed": 0.68}, {"member": "In:Ga:Zn = 1:1:2, cooled at 30 K/ps", "note": "Over 13 of 16 sites, with a standard error of about 0.19. At 10 of the 13 the trap is shallow in r²SCAN, and a larger cell may not hold it. Hops were searched at 16 sites, which lets a form settle lower.", "r²SCAN": 0.58, "HSE06": 0.45, "DD-PBE0": 0.07, "HISS": 0.36, "HSE06, relaxed": 0.41}, {"member": "In:Ga:Zn = 0:1:1, cooled at 10 K/ps", "note": "Over 15 of 16 sites, with a standard error of about 0.10. At 3 of the 15 the trap is shallow in r²SCAN, and a larger cell may not hold it. Hops were searched at 16 sites, which lets a form settle lower.", "r²SCAN": 0.57, "HSE06": 0.37, "DD-PBE0": -0.11, "HISS": 0.16, "HSE06, relaxed": 0.35}], "agreement": {"margin": 0.52, "all methods": {"on_each_member's_sign": {"agree": 1, "disagree": 0, "too_close_to_tell": 4}, "on_each_pair's_order": {"agree": 1, "disagree": 0, "too_close_to_tell": 9}}, "HSE06 against r²SCAN": {"on_each_member's_sign": {"agree": 3, "disagree": 0, "too_close_to_tell": 2}, "on_each_pair's_order": {"agree": 2, "disagree": 0, "too_close_to_tell": 8}, "mean_difference": -0.142, "mean_absolute_difference_as_percent_of_the_mean_size": 18.6, "mean_absolute_difference_in_changes_between_members_as_percent_of_their_mean_size": null}, "DD-PBE0 against r²SCAN": {"on_each_member's_sign": {"agree": 1, "disagree": 0, "too_close_to_tell": 4}, "on_each_pair's_order": {"agree": 2, "disagree": 0, "too_close_to_tell": 8}, "mean_difference": -0.498, "mean_absolute_difference_as_percent_of_the_mean_size": 65.2, "mean_absolute_difference_in_changes_between_members_as_percent_of_their_mean_size": null}, "HISS against r²SCAN": {"on_each_member's_sign": {"agree": 2, "disagree": 0, "too_close_to_tell": 3}, "on_each_pair's_order": {"agree": 1, "disagree": 0, "too_close_to_tell": 9}, "mean_difference": -0.298, "mean_absolute_difference_as_percent_of_the_mean_size": 39.0, "mean_absolute_difference_in_changes_between_members_as_percent_of_their_mean_size": null}, "HSE06, relaxed against r²SCAN": {"on_each_member's_sign": {"agree": 2, "disagree": 0, "too_close_to_tell": 3}, "on_each_pair's_order": {"agree": 2, "disagree": 0, "too_close_to_tell": 8}, "mean_difference": -0.182, "mean_absolute_difference_as_percent_of_the_mean_size": 23.8, "mean_absolute_difference_in_changes_between_members_as_percent_of_their_mean_size": null}}}, {"quantity": "the mean over sites of the Fermi level at which the ion at charge +1 would take two electrons and part into a neutral vacancy and a distant ion, from the conduction edge, in eV", "methods_and_checks": ["Plane-wave PAW DFT in our DFT code, in periodic amorphous cells of about 72 metal atoms that a learned potential quenched and r²SCAN relaxed. r²SCAN found the structures, and the hybrids are single points there. DD-PBE0 has 1/ε∞ of exact exchange, and HISS is a double range-separated hybrid. Each site is an O that was chosen at random, apart from its cell's others. \"HSE06, relaxed\" is no single point, but has each structure converged again in HSE06. At each charge DFT relaxed starting structures about the site. Where a first round of those gave a form of the wanted sort, with an even number of electrons, a learned potential proposed more. The lowest form of that sort was taken, which needn't be the lowest in the cell. Where hops were searched, it then settled, step by step, into any lower minimum that it reaches with its charge kept, either over less than 0.2 eV or, if that minimum is no hop away, by a way no higher than its lowest hop. The film wasn't annealed about it. At +1 it's the ion F⁻ at the chosen O's site, or within 2.5 Å of it. At −1, r²SCAN searched for a form that traps two further electrons on metals, of which one lies within 4.2 Å of that site or of the ion. Where there is none, or the level (+1/−1) lies over the conduction edge, it's a shallow donor as far as this search shows, and any such trap is at most metastable. Its starts had the ion at or beside its site, so that form and level are for an ion that has had no time to diffuse away. Parting into a neutral vacancy and a distant ion is often lower, and is estimated apart, where both were calculated. That adds the vacancy's formation energy to that of the added ion that is its cell's lowest in r²SCAN, with no interaction or barrier. Charge 0 wasn't searched, since all three traps of one electron that we tested gave it to the band in a larger cell. A formation energy has the Fermi level at the same method's conduction edge, counts F from ½F₂ and O from ½O₂ at rest, and has Kumagai and Oba's correction for a charge's images. A level (q/q′) is the Fermi level at which those charges' lowest forms tie. Unless they say otherwise, levels are counted from the same method's conduction edge in the perfect cell, with its atoms at rest, so a positive one is in the band. The valence edge is that cell's highest filled level, and a level under it means that the holes would rather be in the band. Two charges' forms may lie at different places, and what is calculated from both then includes the energy of that move. A site that has no such form, as one that traps nothing, has no value. Two sites that lead to one form count once. The methods share their sites, so they can agree on a difference that is only the sites' scatter. At 30 sites of ten such defects in three compositions, r²SCAN's search was repeated with up to twice the starts and other random shakes. Of their 55 forms, 51 kept their energy within 0.05 eV. The other four differed by 0.3 to 0.5 eV (20 to 35% of r²SCAN's mean gap), two each way, so a search can miss a lower form. The two that fell were among the five traps beside F or Cl, so the level (+1/−1) may well be too high, there by 0.15 eV. In cells four times as large, relaxed again in r²SCAN at the lower cutoff and with no new search, 55 formation energies moved by 0.13 eV, and 39 levels by 0.12 (root mean squares; both about 9% of that gap). Those of charged added O, of two holes and of two trapped electrons moved by up to 0.5. At the same structures, 16 r²SCAN levels differed in VASP by 0.04 eV, and 47 formation energies by 0.08 (root mean squares; 3 and 6% of that gap). From each method's conduction edge, 27 two-electron levels of added O, and of N, F or Cl in an O's place, lay on average 0.60 eV higher in r²SCAN than in the RPA with G₀W₀'s edge, and 0.42 higher in HSE06 (20 and 14% of G₀W₀'s gap). DD-PBE0's and HISS's differed from the RPA's by 2 and 4% of it (root mean squares). No energy or level of this defect in an amorphous film was compared with a measurement, so those and their trends with composition are unchecked. In crystals, the enthalpies of making ZnF₂ and GaF₃ from their metals' oxides and F₂, with O₂ given off, were compared with measured ones, at 298 K and with r²SCAN's harmonic modes. HSE06's were 2.5% off (0.05 eV for each F; a root mean square), within our bar of 0.2 eV, r²SCAN's and DD-PBE0's 3%, and HISS's 6%. In crystalline In₂O₃ and ZnO, r²SCAN's search found no form that traps further electrons. That agrees with measured films of In₂O₃ and (Mg,Zn)O, in which F is a shallow donor, though most of their F gives no carrier. HSE06's gap of amorphous InGaZnO₄ is 21% under measured ones, and DD-PBE0's and HISS's are 8 to 9% over."], "members": [{"member": "In:Ga:Zn = 1:0:1, cooled at 10 K/ps", "note": "Over 10 of 14 sites, with a standard error of about 0.08. Those that have it needn't be typical. At 2 of the 10 the vacancy is shallow in r²SCAN. Hops were searched at 13 sites, which lets a form settle lower.", "r²SCAN": 0.89, "HSE06": 0.73, "DD-PBE0": 0.44, "HISS": 0.47, "HSE06, relaxed": 0.7}, {"member": "In:Ga:Zn = 5:1:6, cooled at 10 K/ps", "note": "Over 12 of 14 sites, with a standard error of about 0.08. At 2 of the 12 the vacancy is shallow in r²SCAN. Hops were searched at 14 sites, which lets a form settle lower.", "r²SCAN": 0.8, "HSE06": 0.61, "DD-PBE0": 0.29, "HISS": 0.3, "HSE06, relaxed": 0.57}, {"member": "In:Ga:Zn = 2:1:3, cooled at 10 K/ps", "note": "Over 12 of 14 sites, with a standard error of about 0.09. At 4 of the 12 the vacancy is shallow in r²SCAN. Hops were searched at 14 sites, which lets a form settle lower.", "r²SCAN": 0.87, "HSE06": 0.71, "DD-PBE0": 0.38, "HISS": 0.46, "HSE06, relaxed": 0.67}, {"member": "In:Ga:Zn = 1:1:2, cooled at 30 K/ps", "note": "Over 14 of 16 sites, with a standard error of about 0.06. Hops were searched at 16 sites, which lets a form settle lower.", "r²SCAN": 0.49, "HSE06": 0.3, "DD-PBE0": -0.1, "HISS": 0.03, "HSE06, relaxed": 0.27}, {"member": "In:Ga:Zn = 0:1:1, cooled at 10 K/ps", "note": "Over 16 of 16 sites, with a standard error of about 0.07. Hops were searched at 16 sites, which lets a form settle lower.", "r²SCAN": 0.3, "HSE06": 0.05, "DD-PBE0": -0.46, "HISS": -0.27, "HSE06, relaxed": 0.03}], "agreement": {"margin": 0.12, "all methods": {"on_each_member's_sign": {"agree": 3, "disagree": 1, "too_close_to_tell": 1}, "on_each_pair's_order": {"agree": 7, "disagree": 0, "too_close_to_tell": 3}}, "HSE06 against r²SCAN": {"on_each_member's_sign": {"agree": 4, "disagree": 0, "too_close_to_tell": 1}, "on_each_pair's_order": {"agree": 7, "disagree": 0, "too_close_to_tell": 3}, "mean_difference": -0.19, "mean_absolute_difference_as_percent_of_the_mean_size": 28.4, "mean_absolute_difference_in_changes_between_members_as_percent_of_their_mean_size": 13.5}, "DD-PBE0 against r²SCAN": {"on_each_member's_sign": {"agree": 3, "disagree": 1, "too_close_to_tell": 1}, "on_each_pair's_order": {"agree": 7, "disagree": 0, "too_close_to_tell": 3}, "mean_difference": -0.56, "mean_absolute_difference_as_percent_of_the_mean_size": 83.6, "mean_absolute_difference_in_changes_between_members_as_percent_of_their_mean_size": 46.2}, "HISS against r²SCAN": {"on_each_member's_sign": {"agree": 3, "disagree": 1, "too_close_to_tell": 1}, "on_each_pair's_order": {"agree": 7, "disagree": 0, "too_close_to_tell": 3}, "mean_difference": -0.472, "mean_absolute_difference_as_percent_of_the_mean_size": 70.4, "mean_absolute_difference_in_changes_between_members_as_percent_of_their_mean_size": 25.6}, "HSE06, relaxed against r²SCAN": {"on_each_member's_sign": {"agree": 4, "disagree": 0, "too_close_to_tell": 1}, "on_each_pair's_order": {"agree": 7, "disagree": 0, "too_close_to_tell": 3}, "mean_difference": -0.222, "mean_absolute_difference_as_percent_of_the_mean_size": 33.1, "mean_absolute_difference_in_changes_between_members_as_percent_of_their_mean_size": 12.2}}}, {"quantity": "the mean over sites of the energy of filling the same site's vacancy from ½F₂, from charge 0 to +1, with electrons at the conduction edge, in eV", "methods_and_checks": ["Plane-wave PAW DFT in our DFT code, in periodic amorphous cells of about 72 metal atoms that a learned potential quenched and r²SCAN relaxed. r²SCAN found the structures, and the hybrids are single points there. DD-PBE0 has 1/ε∞ of exact exchange, and HISS is a double range-separated hybrid. Each site is an O that was chosen at random, apart from its cell's others. \"HSE06, relaxed\" is no single point, but has each structure converged again in HSE06. At each charge DFT relaxed starting structures about the site. Where a first round of those gave a form of the wanted sort, with an even number of electrons, a learned potential proposed more. The lowest form of that sort was taken, which needn't be the lowest in the cell. Where hops were searched, it then settled, step by step, into any lower minimum that it reaches with its charge kept, either over less than 0.2 eV or, if that minimum is no hop away, by a way no higher than its lowest hop. The film wasn't annealed about it. At +1 it's the ion F⁻ at the chosen O's site, or within 2.5 Å of it. At −1, r²SCAN searched for a form that traps two further electrons on metals, of which one lies within 4.2 Å of that site or of the ion. Where there is none, or the level (+1/−1) lies over the conduction edge, it's a shallow donor as far as this search shows, and any such trap is at most metastable. Its starts had the ion at or beside its site, so that form and level are for an ion that has had no time to diffuse away. Parting into a neutral vacancy and a distant ion is often lower, and is estimated apart, where both were calculated. That adds the vacancy's formation energy to that of the added ion that is its cell's lowest in r²SCAN, with no interaction or barrier. Charge 0 wasn't searched, since all three traps of one electron that we tested gave it to the band in a larger cell. A formation energy has the Fermi level at the same method's conduction edge, counts F from ½F₂ and O from ½O₂ at rest, and has Kumagai and Oba's correction for a charge's images. A level (q/q′) is the Fermi level at which those charges' lowest forms tie. Unless they say otherwise, levels are counted from the same method's conduction edge in the perfect cell, with its atoms at rest, so a positive one is in the band. The valence edge is that cell's highest filled level, and a level under it means that the holes would rather be in the band. Two charges' forms may lie at different places, and what is calculated from both then includes the energy of that move. A site that has no such form, as one that traps nothing, has no value. Two sites that lead to one form count once. The methods share their sites, so they can agree on a difference that is only the sites' scatter. At 30 sites of ten such defects in three compositions, r²SCAN's search was repeated with up to twice the starts and other random shakes. Of their 55 forms, 51 kept their energy within 0.05 eV. The other four differed by 0.3 to 0.5 eV (20 to 35% of r²SCAN's mean gap), two each way, so a search can miss a lower form. The two that fell were among the five traps beside F or Cl, so the level (+1/−1) may well be too high, there by 0.15 eV. In cells four times as large, relaxed again in r²SCAN at the lower cutoff and with no new search, 55 formation energies moved by 0.13 eV, and 39 levels by 0.12 (root mean squares; both about 9% of that gap). Those of charged added O, of two holes and of two trapped electrons moved by up to 0.5. At the same structures, 16 r²SCAN levels differed in VASP by 0.04 eV, and 47 formation energies by 0.08 (root mean squares; 3 and 6% of that gap). From each method's conduction edge, 27 two-electron levels of added O, and of N, F or Cl in an O's place, lay on average 0.60 eV higher in r²SCAN than in the RPA with G₀W₀'s edge, and 0.42 higher in HSE06 (20 and 14% of G₀W₀'s gap). DD-PBE0's and HISS's differed from the RPA's by 2 and 4% of it (root mean squares). No energy or level of this defect in an amorphous film was compared with a measurement, so those and their trends with composition are unchecked. In crystals, the enthalpies of making ZnF₂ and GaF₃ from their metals' oxides and F₂, with O₂ given off, were compared with measured ones, at 298 K and with r²SCAN's harmonic modes. HSE06's were 2.5% off (0.05 eV for each F; a root mean square), within our bar of 0.2 eV, r²SCAN's and DD-PBE0's 3%, and HISS's 6%. In crystalline In₂O₃ and ZnO, r²SCAN's search found no form that traps further electrons. That agrees with measured films of In₂O₃ and (Mg,Zn)O, in which F is a shallow donor, though most of their F gives no carrier. HSE06's gap of amorphous InGaZnO₄ is 21% under measured ones, and DD-PBE0's and HISS's are 8 to 9% over."], "members": [{"member": "In:Ga:Zn = 1:0:1, cooled at 10 K/ps", "note": "Over 10 of 14 sites, with a standard error of about 0.13. Those that have it needn't be typical. Hops were searched at 13 sites, which lets a form settle lower.", "r²SCAN": -4.9, "HSE06": -4.52, "DD-PBE0": -4.25, "HISS": -4.68, "HSE06, relaxed": -4.49}, {"member": "In:Ga:Zn = 5:1:6, cooled at 10 K/ps", "note": "Over 12 of 14 sites, with a standard error of about 0.14. Hops were searched at 14 sites, which lets a form settle lower.", "r²SCAN": -4.72, "HSE06": -4.3, "DD-PBE0": -4.01, "HISS": -4.37, "HSE06, relaxed": -4.26}, {"member": "In:Ga:Zn = 2:1:3, cooled at 10 K/ps", "note": "Over 12 of 14 sites, with a standard error of about 0.14. Hops were searched at 14 sites, which lets a form settle lower.", "r²SCAN": -4.82, "HSE06": -4.44, "DD-PBE0": -4.15, "HISS": -4.58, "HSE06, relaxed": -4.39}, {"member": "In:Ga:Zn = 1:1:2, cooled at 30 K/ps", "note": "Over 13 of 16 sites, with a standard error of about 0.10. Hops were searched at 16 sites, which lets a form settle lower.", "r²SCAN": -4.49, "HSE06": -4.1, "DD-PBE0": -3.77, "HISS": -4.2, "HSE06, relaxed": -4.07}, {"member": "In:Ga:Zn = 0:1:1, cooled at 10 K/ps", "note": "Over 16 of 16 sites, with a standard error of about 0.10. Hops were searched at 16 sites, which lets a form settle lower.", "r²SCAN": -4.29, "HSE06": -3.85, "DD-PBE0": -3.47, "HISS": -3.91, "HSE06, relaxed": -3.82}], "agreement": {"margin": 0.2, "all methods": {"on_each_member's_sign": {"agree": 5, "disagree": 0}, "on_each_pair's_order": {"agree": 5, "disagree": 0, "too_close_to_tell": 5}}, "HSE06 against r²SCAN": {"on_each_member's_sign": {"agree": 5, "disagree": 0}, "on_each_pair's_order": {"agree": 5, "disagree": 0, "too_close_to_tell": 5}, "mean_difference": 0.402, "mean_absolute_difference_as_percent_of_the_mean_size": 8.7, "mean_absolute_difference_in_changes_between_members_as_percent_of_their_mean_size": 10.3}, "DD-PBE0 against r²SCAN": {"on_each_member's_sign": {"agree": 5, "disagree": 0}, "on_each_pair's_order": {"agree": 6, "disagree": 0, "too_close_to_tell": 4}, "mean_difference": 0.714, "mean_absolute_difference_as_percent_of_the_mean_size": 15.4, "mean_absolute_difference_in_changes_between_members_as_percent_of_their_mean_size": 25.2}, "HISS against r²SCAN": {"on_each_member's_sign": {"agree": 5, "disagree": 0}, "on_each_pair's_order": {"agree": 5, "disagree": 0, "too_close_to_tell": 5}, "mean_difference": 0.296, "mean_absolute_difference_as_percent_of_the_mean_size": 6.4, "mean_absolute_difference_in_changes_between_members_as_percent_of_their_mean_size": 27.7}, "HSE06, relaxed against r²SCAN": {"on_each_member's_sign": {"agree": 5, "disagree": 0}, "on_each_pair's_order": {"agree": 5, "disagree": 0, "too_close_to_tell": 5}, "mean_difference": 0.438, "mean_absolute_difference_as_percent_of_the_mean_size": 9.4, "mean_absolute_difference_in_changes_between_members_as_percent_of_their_mean_size": 10.3}}}, {"quantity": "the mean over sites of the energy of filling the same site's vacancy from ½F₂, from charge +2 to +1, with electrons at the conduction edge, in eV", "methods_and_checks": ["Plane-wave PAW DFT in our DFT code, in periodic amorphous cells of about 72 metal atoms that a learned potential quenched and r²SCAN relaxed. r²SCAN found the structures, and the hybrids are single points there. DD-PBE0 has 1/ε∞ of exact exchange, and HISS is a double range-separated hybrid. Each site is an O that was chosen at random, apart from its cell's others. \"HSE06, relaxed\" is no single point, but has each structure converged again in HSE06. At each charge DFT relaxed starting structures about the site. Where a first round of those gave a form of the wanted sort, with an even number of electrons, a learned potential proposed more. The lowest form of that sort was taken, which needn't be the lowest in the cell. Where hops were searched, it then settled, step by step, into any lower minimum that it reaches with its charge kept, either over less than 0.2 eV or, if that minimum is no hop away, by a way no higher than its lowest hop. The film wasn't annealed about it. At +1 it's the ion F⁻ at the chosen O's site, or within 2.5 Å of it. At −1, r²SCAN searched for a form that traps two further electrons on metals, of which one lies within 4.2 Å of that site or of the ion. Where there is none, or the level (+1/−1) lies over the conduction edge, it's a shallow donor as far as this search shows, and any such trap is at most metastable. Its starts had the ion at or beside its site, so that form and level are for an ion that has had no time to diffuse away. Parting into a neutral vacancy and a distant ion is often lower, and is estimated apart, where both were calculated. That adds the vacancy's formation energy to that of the added ion that is its cell's lowest in r²SCAN, with no interaction or barrier. Charge 0 wasn't searched, since all three traps of one electron that we tested gave it to the band in a larger cell. A formation energy has the Fermi level at the same method's conduction edge, counts F from ½F₂ and O from ½O₂ at rest, and has Kumagai and Oba's correction for a charge's images. A level (q/q′) is the Fermi level at which those charges' lowest forms tie. Unless they say otherwise, levels are counted from the same method's conduction edge in the perfect cell, with its atoms at rest, so a positive one is in the band. The valence edge is that cell's highest filled level, and a level under it means that the holes would rather be in the band. Two charges' forms may lie at different places, and what is calculated from both then includes the energy of that move. A site that has no such form, as one that traps nothing, has no value. Two sites that lead to one form count once. The methods share their sites, so they can agree on a difference that is only the sites' scatter. At 30 sites of ten such defects in three compositions, r²SCAN's search was repeated with up to twice the starts and other random shakes. Of their 55 forms, 51 kept their energy within 0.05 eV. The other four differed by 0.3 to 0.5 eV (20 to 35% of r²SCAN's mean gap), two each way, so a search can miss a lower form. The two that fell were among the five traps beside F or Cl, so the level (+1/−1) may well be too high, there by 0.15 eV. In cells four times as large, relaxed again in r²SCAN at the lower cutoff and with no new search, 55 formation energies moved by 0.13 eV, and 39 levels by 0.12 (root mean squares; both about 9% of that gap). Those of charged added O, of two holes and of two trapped electrons moved by up to 0.5. At the same structures, 16 r²SCAN levels differed in VASP by 0.04 eV, and 47 formation energies by 0.08 (root mean squares; 3 and 6% of that gap). From each method's conduction edge, 27 two-electron levels of added O, and of N, F or Cl in an O's place, lay on average 0.60 eV higher in r²SCAN than in the RPA with G₀W₀'s edge, and 0.42 higher in HSE06 (20 and 14% of G₀W₀'s gap). DD-PBE0's and HISS's differed from the RPA's by 2 and 4% of it (root mean squares). No energy or level of this defect in an amorphous film was compared with a measurement, so those and their trends with composition are unchecked. In crystals, the enthalpies of making ZnF₂ and GaF₃ from their metals' oxides and F₂, with O₂ given off, were compared with measured ones, at 298 K and with r²SCAN's harmonic modes. HSE06's were 2.5% off (0.05 eV for each F; a root mean square), within our bar of 0.2 eV, r²SCAN's and DD-PBE0's 3%, and HISS's 6%. In crystalline In₂O₃ and ZnO, r²SCAN's search found no form that traps further electrons. That agrees with measured films of In₂O₃ and (Mg,Zn)O, in which F is a shallow donor, though most of their F gives no carrier. HSE06's gap of amorphous InGaZnO₄ is 21% under measured ones, and DD-PBE0's and HISS's are 8 to 9% over."], "members": [{"member": "In:Ga:Zn = 1:0:1, cooled at 10 K/ps", "note": "Over 12 of 14 sites, with a standard error of about 0.11. Hops were searched at 13 sites, which lets a form settle lower.", "r²SCAN": -4.27, "HSE06": -4.27, "DD-PBE0": -4.58, "HISS": -5.06, "HSE06, relaxed": -4.3}, {"member": "In:Ga:Zn = 5:1:6, cooled at 10 K/ps", "note": "Over 11 of 14 sites, with a standard error of about 0.13. Those that have it needn't be typical. Hops were searched at 14 sites, which lets a form settle lower.", "r²SCAN": -4.19, "HSE06": -4.19, "DD-PBE0": -4.54, "HISS": -4.89, "HSE06, relaxed": -4.22}, {"member": "In:Ga:Zn = 2:1:3, cooled at 10 K/ps", "note": "Over 11 of 14 sites, with a standard error of about 0.13. Those that have it needn't be typical. Hops were searched at 14 sites, which lets a form settle lower.", "r²SCAN": -4.33, "HSE06": -4.32, "DD-PBE0": -4.7, "HISS": -5.05, "HSE06, relaxed": -4.34}, {"member": "In:Ga:Zn = 1:1:2, cooled at 30 K/ps", "note": "Over 14 of 16 sites, with a standard error of about 0.14. Hops were searched at 16 sites, which lets a form settle lower.", "r²SCAN": -4.49, "HSE06": -4.54, "DD-PBE0": -5.03, "HISS": -5.25, "HSE06, relaxed": -4.56}, {"member": "In:Ga:Zn = 0:1:1, cooled at 10 K/ps", "note": "Over 16 of 16 sites, with a standard error of about 0.15. Hops were searched at 16 sites, which lets a form settle lower.", "r²SCAN": -4.97, "HSE06": -5.08, "DD-PBE0": -5.7, "HISS": -5.77, "HSE06, relaxed": -5.08}], "agreement": {"margin": 0.22, "all methods": {"on_each_member's_sign": {"agree": 5, "disagree": 0}, "on_each_pair's_order": {"agree": 5, "disagree": 0, "too_close_to_tell": 5}}, "HSE06 against r²SCAN": {"on_each_member's_sign": {"agree": 5, "disagree": 0}, "on_each_pair's_order": {"agree": 5, "disagree": 0, "too_close_to_tell": 5}, "mean_difference": -0.03, "mean_absolute_difference_as_percent_of_the_mean_size": 0.8, "mean_absolute_difference_in_changes_between_members_as_percent_of_their_mean_size": 16.3}, "DD-PBE0 against r²SCAN": {"on_each_member's_sign": {"agree": 5, "disagree": 0}, "on_each_pair's_order": {"agree": 5, "disagree": 0, "too_close_to_tell": 5}, "mean_difference": -0.46, "mean_absolute_difference_as_percent_of_the_mean_size": 10.3, "mean_absolute_difference_in_changes_between_members_as_percent_of_their_mean_size": 57.9}, "HISS against r²SCAN": {"on_each_member's_sign": {"agree": 5, "disagree": 0}, "on_each_pair's_order": {"agree": 5, "disagree": 0, "too_close_to_tell": 5}, "mean_difference": -0.754, "mean_absolute_difference_as_percent_of_the_mean_size": 16.9, "mean_absolute_difference_in_changes_between_members_as_percent_of_their_mean_size": 15.2}, "HSE06, relaxed against r²SCAN": {"on_each_member's_sign": {"agree": 5, "disagree": 0}, "on_each_pair's_order": {"agree": 5, "disagree": 0, "too_close_to_tell": 5}, "mean_difference": -0.05, "mean_absolute_difference_as_percent_of_the_mean_size": 1.1, "mean_absolute_difference_in_changes_between_members_as_percent_of_their_mean_size": 13.5}}}]}